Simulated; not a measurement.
{"formula": "CaAg2IrF8", "space_group": "P2/m", "property": "plasma frequency and Fermi velocity", "method": {"name": "r²SCAN", "program": "The DFT code and BoltzTraP2 26.3.1", "known_error": "In our tests on 28 metals, its plasma frequencies missed the measured ones by 13% in the median and were mostly too high, most of all in the magnets Fe and FeSn, at 1.7 and 2.6 times the measured."}, "notes": ["BoltzTraP2 interpolated the bands from 980 irreducible k-points. The sums over the Fermi surface are at 300 K, without spin–orbit coupling. The plasma frequency is Drude's, unscreened. All electrons are taken to have one mean free path λ, which isn't calculated. Correlations that make electrons heavier are left out.", "These are the figures of the magnetic order that is given, and can change much with that order.", "The remaining notes are on the crystal's structure and ground state.", "Without a U, r²SCAN can turn an insulating oxide or halide with moments into a metal.", "The magnetic orders were compared without spin–orbit coupling, which is strong on Ir, and can change which is lowest.", "r²SCAN can give a metal moments that are too large, or that the real one lacks, and can choose the wrong order."], "caution": "The crystal's structure or ground state is in some doubt; see the notes after the results.", "values": {"plasma_frequency_eV": 1.11, "rms_fermi_velocity_1e5_m_per_s": 1.43, "resistivity_times_mean_free_path_1e-16_ohm_m2": 60.5, "lowest_plasma_frequency_eV": 0.78, "highest_plasma_frequency_eV": 1.54, "resistivity_times_mean_free_path_along_best_axis_1e-16_ohm_m2": 32.8, "resistivity_times_mean_free_path_along_worst_axis_1e-16_ohm_m2": 106, "spin_polarisation_of_current_percent": -100}, "structure": {"cell": {"a": 4.174, "b": 7.189, "c": 5.612, "beta": 96.53}, "sites": [["Ag", "2i", 0, 0.2502, 0], ["Ca", "1g", 0.5, 0, 0.5], ["Ir", "1h", 0.5, 0.5, 0.5], ["F", "2m", 0.0252, 0, 0.2651], ["F", "2n", 0.1004, 0.5, 0.2867], ["F", "4o", 0.4205, 0.2855, 0.7083]], "relaxed_in": "r²SCAN", "starting_structure": "a calculated one from the Alexandria database"}, "ground_state": {"method": "r²SCAN", "program": "dft", "energy_above_hull_meV_per_atom": 54, "magnetic_order": "ferromagnetic", "kind_of_order_is_decided_in_this_method": false}, "notes_on_the_results": {"notes": ["The plasma frequency is 1.54 eV at 20° from the normal to the bc plane, 0.85 at 14° from [10−1] and 0.78 along b, with a root mean square of 1.11.", "The resistivity times λ is 32.8 × 10⁻¹⁶ Ω m² at 25° from [101], 104 along b and 106 at 8° from [10−1], with a harmonic mean of 60.5.", "The mean plasma frequency is 0.02 eV for the majority spin and 1.11 eV for the minority spin, which add in squares. In these sums the two spins have 0.00 and 0.32 states per eV and atom. With one relaxation time, the current's spin polarisation is 100%, in favour of the minority spin.", "The remaining notes are on the crystal's structure and ground state.", "The magnetic order is undecided, since the lowest states are too close to rank with confidence.", "The ground state's Fermi level lies about 0.4 eV below a gap of about 2.1 eV, with 1 hole between them for every 12 atoms."]}, "run_times": {"this_property": ["r²SCAN single point with band energies, 6 runs (12 atoms, 576 k-points, spin-polarised): from 25 s (bands at 490 k-points) to 39 s (bands at 320 k-points) on 16 vCPUs (AMD EPYC), summing to 3.4 min.", "BoltzTraP2, band interpolation and Boltzmann transport, 3 runs (12 atoms, 6 bands): from 3 s (135 irreducible k-points) to 8 s (980 irreducible k-points) on 4 vCPUs (AMD EPYC), summing to 16 s.", "Together these used 55 vCPU-minutes."]}}